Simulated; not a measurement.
{"formula": "PtAuIn", "space_group": "Pmc2_1", "property": "Mössbauer parameters", "of": {"nucleus": "197Au"}, "method": {"name": "r²SCAN", "program": "dft", "known_error": "Those of linear gold(I) were 11 to 38% too small, and those of square-planar gold(III) up to 1.9 mm/s off, most of all where the measured one is near zero."}, "notes": ["Spin–orbit coupling is left out, which can move the gradients at and beside Pt, Au and In. In our tests it moved some heavy elements' by next to nothing, and Bi's in Bi₂Se₃ by over half."], "values": {"sites": {"Au1": {"isomer_shift_mm_per_s": null, "quadrupole_splitting_mm_per_s": 4.07, "Vzz_1e21_V_per_m2": 35.7, "asymmetry": 0.68, "Vzz_axis": "along b"}, "Au2": {"isomer_shift_mm_per_s": null, "quadrupole_splitting_mm_per_s": 4.07, "Vzz_1e21_V_per_m2": 35.6, "asymmetry": 0.69, "Vzz_axis": "along c"}}}, "structure": {"cell": {"a": 5.788, "b": 4.652, "c": 9.324}, "sites": [["Pt", "4c", 0.25, 0.0085, 0], ["Au", "2a", 0, 0.0517, 0.2501], ["Au", "2b", 0.5, 0.4927, 0.5333], ["In", "2a", 0, 0.4926, 0.4962], ["In", "2b", 0.5, 0.0052, 0.7512]], "relaxed_in": "r²SCAN", "starting_structure": "a calculated one from the Alexandria database"}, "ground_state": {"method": "r²SCAN", "program": "dft", "energy_above_hull_meV_per_atom": 62, "magnetic_order": "none"}, "notes_on_the_results": {"notes": ["The parameters are for atoms at rest. Velocities are for the γ ray of 77.3 keV. The splitting has the sign of eQVzz, for the ground level's tabulated quadrupole moment Q of +547 mb (Stone, IAEA, INDC(NDS)-0833, 2021). A site's number counts its element's sites in the structure's order.", "At Au1 the isomer shift comes out as +1.69 mm/s.", "At Au2 the isomer shift comes out as +1.76 mm/s.", "By Löwdin's projections in the DFT code, Au1's d orbitals hold 9.70 electrons, and dxy + dx²−y² − (dxz + dyz)/2 − dz² is −0.08, with z along the axis of Vzz; Au2's d orbitals hold 9.70 electrons, and dxy + dx²−y² − (dxz + dyz)/2 − dz² is −0.08, with z along the axis of Vzz. These counts move charge from anions to cations, so they compare only between sites with like neighbours, and to about 0.03 electron. A positive imbalance makes Vzz more positive, but uneven p orbitals, which aren't counted, often outweigh it.", "The isomer shift is against a source in Pt, from the density at the nucleus by a straight line that is fitted to the measured shifts of 12 sites. It misses those by nearly a fifth of their range, so the shift isn't given as a value."]}, "run_times": {"this_property": ["r²SCAN single point with electric field gradients (12 atoms, 720 k-points): 2.5 min on 4 vCPUs (Intel Xeon).", "r²SCAN single point with electric field gradients on a coarser k-mesh as a check (12 atoms, 378 k-points): 2.0 min on 4 vCPUs (Intel Xeon).", "r²SCAN single point (12 atoms, 378 k-points): 28 s on 16 vCPUs (Intel Xeon).", "Together these used 26 vCPU-minutes."]}}